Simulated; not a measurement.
{"material": "amorphous Si₀.₆La₀.₄O₁.₃₁N₀.₃₃ on Si", "family": "amorphous insulators on silicon, germanium and other cubic channels", "design": {"channel": "Si", "host": "Si", "guest": "La", "share": 0.4, "nitrogen": 0.2}, "what": "one cell of amorphous Si₀.₆La₀.₄O₁.₃₁N₀.₃₃", "formula": "La16N12O54Si24", "method": "Quenched from the melt with the learned potential PET-MAD, which also gave the vibrations, and relaxed with its cell in r²SCAN (our DFT code). The gap with vibrations is from one snapshot, so its difference from the gap at rest is noisy. A gap is at Γ. It passes over one filled level for every 20 anions, and up to as many empty ones that are spread over fewer than ten atoms. The optical permittivity is from r²SCAN in VASP.", "check_against_measurements": {"summary": "This method failed its check, against internal photoemission from one group on 12 channels and photoemission from seven groups on silicon. Between channels, a change in the insulator's conduction edge over the channel's valence edge was 0.68 eV off (root mean square), where 0.5 was allowed and predicting no change gives 0.70. A change of insulator was 0.69 eV off for electrons, against 0.64, and 0.87 for holes, against 0.92. Without silica, both were about twice as far off as predicting no change. Against internal photoemission, the conduction edges of insulators other than silica lay 0.5 eV too low on silicon, on average, and 0.5 eV too high on germanium. Barriers for holes were 0.7 eV too high on average, and Al₂O₃'s and HfO₂'s on silicon 0.9 to 2.3 eV too high. Nine of the alloy channels weren't compared, SiGe among them. The channel's gap, which the barrier for electrons subtracts, is unchecked, as are the density, the permittivity and the bonds.", "properties": {}}, "caveats": ["By our own rule, a cell is partly crystallised if its cations' strongest Bragg peak is over half a perfect crystal's. Glassy ones have 0.15 to 0.4 of it, and some lie between.", "The hybrid's gaps of these glasses can miss those of real films by about 2 eV either way. Silica's is 9.9 eV against a measured 8.9 (Afanas'ev and Stesmans, 2000)."], "quench_ps": 13.8, "partly_crystallised": false, "density_g_cm3": 4.058, "optical_permittivity_zz": 3.168, "gap_ev": {"r2scan": 3.429, "hse06": 4.39, "dielectric_dependent_pbe0": 5.664, "dielectric_dependent_pbe0_with_vibrations": 5.603}, "cations": {"La": {"anions_around": 6.875, "median_bond_angstrom": 2.501}, "Si": {"anions_around": 4.0, "median_bond_angstrom": 1.652}}, "largest_force_left_ev_angstrom": 0.037, "structure_from_learned_potential": {"lattice_angstrom": [[11.705, 0.0, 0.0], [0.0, 11.705, 0.0], [0.0, 0.0, 11.705]], "sites_fractional": [["Si", 0.9033, 0.4018, 0.6343], ["Si", 0.3116, 0.8748, 0.3423], ["La", 0.6629, 0.161, 0.2264], ["Si", 0.5226, 0.0432, 0.9037], ["O", 0.3645, 0.5458, 0.8312], ["Si", 0.7337, 0.3785, 0.4533], ["Si", 0.7318, 0.5939, 0.9073], ["Si", 0.4941, 0.5039, 0.9024], ["N", 0.2753, 0.8334, 0.475], ["O", 0.0548, 0.2348, 0.0982], ["O", 0.5915, 0.1265, 0.9866], ["Si", 0.1628, 0.734, 0.9239], ["N", 0.205, 0.8533, 0.9993], ["Si", 0.2902, 0.5063, 0.9607], ["O", 0.5304, 0.3765, 0.8695], ["O", 0.2709, 0.0829, 0.0197], ["O", 0.614, 0.3213, 0.1257], ["O", 0.7258, 0.633, 0.6007], ["O", 0.5008, 0.7759, 0.5597], ["Si", 0.3762, 0.7372, 0.5129], ["O", 0.6987, 0.2587, 0.3932], ["La", 0.6255, 0.9121, 0.4843], ["N", 0.8109, 0.6916, 0.8261], ["N", 0.6669, 0.8951, 0.1959], ["O", 0.5155, 0.7171, 0.1608], ["Si", 0.6977, 0.0025, 0.722], ["Si", 0.0217, 0.6537, 0.2276], ["Si", 0.8663, 0.8784, 0.5661], ["O", 0.4051, 0.6559, 0.3978], ["La", 0.8723, 0.9164, 0.2077], ["La", 0.5581, 0.5752, 0.5103], ["O", 0.6145, 0.9644, 0.8331], ["O", 0.7216, 0.6422, 0.0368], ["N", 0.4597, 0.8864, 0.3148], ["O", 0.8381, 0.3179, 0.7201], ["O", 0.2301, 0.2063, 0.7845], ["La", 0.5148, 0.2246, 0.5448], ["O", 0.8622, 0.1174, 0.1719], ["O", 0.8822, 0.3415, 0.1968], ["Si", 0.916, 0.2338, 0.1147], ["La", 0.1913, 0.1312, 0.1956], ["O", 0.0806, 0.9686, 0.1719], ["O", 0.4372, 0.9456, 0.9623], ["O", 0.1152, 0.5575, 0.2037], ["La", 0.4376, 0.2727, 0.0449], ["La", 0.7345, 0.4777, 0.1571], ["O", 0.3372, 0.1059, 0.625], ["La", 0.3312, 0.6107, 0.2199], ["O", 0.8073, 0.0736, 0.7776], ["N", 0.3264, 0.6397, 0.6071], ["La", 0.1567, 0.1769, 0.5837], ["O", 0.9558, 0.9839, 0.6099], ["O", 0.3114, 0.2978, 0.1982], ["O", 0.4101, 0.2975, 0.403], ["O", 0.7681, 0.4633, 0.9243], ["Si", 0.3217, 0.1067, 0.7625], ["Si", 0.5695, 0.8021, 0.257], ["O", 0.8932, 0.6001, 0.2247], ["O", 0.8752, 0.2481, 0.9825], ["O", 0.8405, 0.8446, 0.0052], ["N", 0.8322, 0.8791, 0.4241], ["O", 0.1739, 0.523, 0.7277], ["O", 0.9469, 0.9018, 0.8178], ["Si", 0.281, 0.6139, 0.7344], ["O", 0.6328, 0.7298, 0.3617], ["Si", 0.8386, 0.6553, 0.6815], ["La", 0.1169, 0.7146, 0.5379], ["N", 0.2466, 0.8089, 0.2333], ["O", 0.2234, 0.3898, 0.9522], ["O", 0.1013, 0.5149, 0.5126], ["O", 0.1769, 0.2578, 0.372], ["O", 0.2253, 0.726, 0.7989], ["Si", 0.9043, 0.7927, 0.8942], ["O", 0.036, 0.7634, 0.1427], ["La", 0.8244, 0.6674, 0.4141], ["La", 0.7202, 0.2778, 0.8629], ["O", 0.4617, 0.1067, 0.1914], ["La", 0.0465, 0.4204, 0.3371], ["N", 0.8735, 0.3973, 0.4924], ["La", 0.0694, 0.274, 0.8863], ["O", 0.3064, 0.0229, 0.3395], ["O", 0.0279, 0.6952, 0.3612], ["O", 0.6205, 0.0856, 0.6438], ["Si", 0.9358, 0.0199, 0.746], ["O", 0.0422, 0.3562, 0.6577], ["O", 0.5909, 0.598, 0.8668], ["Si", 0.2929, 0.9643, 0.9535], ["O", 0.2598, 0.4622, 0.3391], ["O", 0.2472, 0.3482, 0.5878], ["O", 0.0258, 0.7232, 0.9133], ["N", 0.9237, 0.7457, 0.6039], ["Si", 0.1516, 0.4404, 0.6166], ["O", 0.4449, 0.13, 0.8264], ["N", 0.746, 0.894, 0.6475], ["La", 0.632, 0.817, 0.0153], ["O", 0.6348, 0.3906, 0.5559], ["O", 0.2142, 0.6195, 0.9901], ["Si", 0.148, 0.8521, 0.141], ["O", 0.6993, 0.4893, 0.3685], ["O", 0.5363, 0.0829, 0.3981], ["N", 0.4187, 0.5008, 0.0289], ["Si", 0.446, 0.033, 0.3049], ["O", 0.2767, 0.9847, 0.8158], ["O", 0.9058, 0.5315, 0.6878], ["Si", 0.298, 0.3315, 0.3342], ["O", 0.0289, 0.1173, 0.7666]]}, "structure_after_r2scan": {"lattice_angstrom": [[11.513, -0.488, 0.306], [-0.488, 12.075, 0.077], [0.306, 0.077, 11.592]], "sites_fractional": [["Si", 0.8566, 0.4225, 0.6269], ["Si", 0.3048, 0.8677, 0.3516], ["La", 0.6694, 0.164, 0.2084], ["Si", 0.5491, 0.0425, 0.9075], ["O", 0.3499, 0.5383, 0.8324], ["Si", 0.7069, 0.403, 0.4312], ["Si", 0.7256, 0.6004, 0.9093], ["Si", 0.4786, 0.4997, 0.9057], ["N", 0.2618, 0.827, 0.4896], ["O", 0.068, 0.2169, 0.08], ["O", 0.6142, 0.1222, 0.9962], ["Si", 0.165, 0.7313, 0.9269], ["N", 0.2147, 0.8454, 0.0034], ["Si", 0.2684, 0.5096, 0.9688], ["O", 0.5194, 0.3805, 0.873], ["O", 0.2945, 0.0613, 0.0522], ["O", 0.6258, 0.3197, 0.0991], ["O", 0.7031, 0.6453, 0.5968], ["O", 0.4935, 0.7979, 0.5641], ["Si", 0.3697, 0.7473, 0.5221], ["O", 0.6856, 0.2827, 0.372], ["La", 0.6335, 0.9185, 0.4794], ["N", 0.8037, 0.7027, 0.8217], ["N", 0.6664, 0.9046, 0.1852], ["O", 0.5069, 0.7304, 0.1592], ["Si", 0.7261, 0.0129, 0.711], ["Si", 0.0353, 0.639, 0.2413], ["Si", 0.8795, 0.8828, 0.5479], ["O", 0.3967, 0.6798, 0.3981], ["La", 0.873, 0.9178, 0.1961], ["La", 0.5277, 0.581, 0.5014], ["O", 0.6446, 0.9759, 0.833], ["O", 0.7177, 0.6429, 0.0416], ["N", 0.4566, 0.8938, 0.3188], ["O", 0.7543, 0.3436, 0.6922], ["O", 0.2857, 0.2187, 0.8685], ["La", 0.5353, 0.2173, 0.5495], ["O", 0.8677, 0.1122, 0.1582], ["O", 0.8912, 0.3264, 0.1846], ["Si", 0.9288, 0.2279, 0.0971], ["La", 0.1792, 0.1227, 0.2016], ["O", 0.0881, 0.9486, 0.1777], ["O", 0.4545, 0.9415, 0.9609], ["O", 0.1299, 0.5476, 0.2334], ["La", 0.4315, 0.2611, 0.042], ["La", 0.7501, 0.4726, 0.1434], ["O", 0.352, 0.1378, 0.6571], ["La", 0.3385, 0.6068, 0.2259], ["O", 0.8491, 0.0776, 0.7542], ["N", 0.3343, 0.6324, 0.6077], ["La", 0.193, 0.1503, 0.5504], ["O", 0.9852, 0.9809, 0.5861], ["O", 0.3202, 0.2803, 0.2112], ["O", 0.3624, 0.2423, 0.4397], ["O", 0.7672, 0.4773, 0.9213], ["Si", 0.3432, 0.1239, 0.7954], ["Si", 0.5625, 0.8141, 0.2557], ["O", 0.9077, 0.5702, 0.2356], ["O", 0.8877, 0.2532, 0.9676], ["O", 0.8496, 0.8466, 0.9974], ["N", 0.8448, 0.8817, 0.4069], ["O", 0.1532, 0.5215, 0.7222], ["O", 0.9654, 0.9001, 0.8005], ["Si", 0.2738, 0.6043, 0.7346], ["O", 0.6258, 0.7437, 0.3561], ["Si", 0.8183, 0.669, 0.673], ["La", 0.1039, 0.6881, 0.5501], ["N", 0.2453, 0.7986, 0.2431], ["O", 0.1726, 0.4122, 0.9568], ["O", 0.1053, 0.487, 0.5061], ["O", 0.16, 0.2716, 0.3726], ["O", 0.2285, 0.7151, 0.799], ["Si", 0.9113, 0.7958, 0.8839], ["O", 0.0442, 0.74, 0.1458], ["La", 0.8135, 0.6735, 0.4051], ["La", 0.7136, 0.2928, 0.8762], ["O", 0.4696, 0.1115, 0.2004], ["La", 0.0125, 0.4045, 0.3418], ["N", 0.8437, 0.4307, 0.4803], ["La", 0.0904, 0.2665, 0.8625], ["O", 0.2988, 0.0146, 0.3494], ["O", 0.0257, 0.686, 0.3719], ["O", 0.6479, 0.0904, 0.6379], ["Si", 0.9697, 0.0147, 0.7246], ["O", 0.9798, 0.3719, 0.6687], ["O", 0.5837, 0.5967, 0.8742], ["Si", 0.3088, 0.9589, 0.9667], ["O", 0.3436, 0.4493, 0.3536], ["O", 0.1862, 0.3188, 0.644], ["O", 0.026, 0.7271, 0.9082], ["N", 0.9169, 0.7524, 0.59], ["Si", 0.1128, 0.4243, 0.628], ["O", 0.4815, 0.1304, 0.8331], ["N", 0.7605, 0.9056, 0.6345], ["La", 0.6357, 0.8168, 0.0087], ["O", 0.597, 0.4056, 0.5288], ["O", 0.209, 0.6249, 0.9995], ["Si", 0.1551, 0.8382, 0.148], ["O", 0.6808, 0.5067, 0.3437], ["O", 0.5399, 0.0825, 0.4037], ["N", 0.3953, 0.4928, 0.0322], ["Si", 0.4444, 0.0345, 0.3132], ["O", 0.29, 0.9986, 0.8342], ["O", 0.8778, 0.549, 0.6772], ["Si", 0.3042, 0.3199, 0.346], ["O", 0.0793, 0.1037, 0.74]]}, "run_times": ["r²SCAN and HSE06 on the channel's crystal in our DFT code (8 atoms): 26 s on 16 vCPUs (Intel Xeon).", "melt, quench and vibrations of the glass with PET-MAD, 6 runs (106 atoms): 914 to 2,128 s each on 4 vCPUs (AMD EPYC, Intel Xeon).", "r²SCAN relaxation of the glass in our DFT code, 6 runs (106 atoms): 327 to 614 s each on 16 vCPUs (AMD EPYC, Intel Xeon).", "levels of the glass in our DFT code, once with HSE06 and twice with dielectric-dependent PBE0, 6 runs (106 atoms): 244 to 851 s each on 16 vCPUs (AMD EPYC, Intel Xeon).", "melt and quench of the insulator on the channel with PET-MAD, 10 runs (221 atoms): 563 to 2,704 s each on 16 vCPUs (AMD EPYC, Intel Xeon).", "r²SCAN relaxation of the stack in our DFT code, 10 runs (221 atoms): 109 to 311 s each on 16 vCPUs (AMD EPYC, Intel Xeon)."]}